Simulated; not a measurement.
{"formula": "FePd6Sb", "space_group": "P4/mmm", "property": "magnetic moments under pressure", "method": {"name": "r²SCAN, from cells of slightly less and more volume with the shape and atoms relaxed, at 0 K", "program": "dft", "known_error": "In our tests of r²SCAN on three strongly magnetic metals, the net moment's fall with pressure was within 12% of the measured one in two of them, but three times too small in YFe₂, and in 29 crystals whose d ln m/d ln V was 1 or more, another meta-GGA found no magnetic order in half, and typically differed by a factor of two in the rest."}, "notes": ["The values leave out spin–orbit coupling.", "The remaining notes are on the crystal's structure and ground state.", "r²SCAN puts the magnetic metals Cr, Fe and Co too low in energy beside many of their compounds, so one that has been made can seem unstable, most of all where that element is among its competing phases.", "r²SCAN can give a metal moments that are too large, or that the real one lacks, and can choose the wrong order."], "structure": {"cell": {"a": 3.955, "c": 7.827}, "sites": [["Fe", "1a", 0, 0, 0], ["Pd", "1c", 0.5, 0.5, 0], ["Pd", "1d", 0.5, 0.5, 0.5], ["Pd", "4i", 0, 0.5, 0.2392], ["Sb", "1b", 0, 0, 0.5]], "relaxed_in": "r²SCAN", "starting_structure": "a calculated one from the Alexandria database"}, "values": {"log_moment_slope_with_log_volume": 0.18, "hydrostatic_bulk_modulus_GPa": 173}, "ground_state": {"method": "r²SCAN", "program": "dft", "energy_above_hull_meV_per_atom": 29, "magnetic_order": "antiferromagnetic"}, "notes_on_the_results": {"notes": ["With 2% less and more volume (steps of 0.02 in ln V), and the shape and atoms relaxed, in the same magnetic order, the pressure changes by +3.65 and −3.28 GPa, which is a bulk modulus of 173 GPa. Each 1% of volume changes a by 0.33% and c by 0.35%.", "The integral of the spin density's size, which is 0.61 μB per atom, changes by −0.37% when squeezed and by +0.34% when stretched, so d ln m/d ln V is 0.18."]}, "run_times": {"this_property": ["r²SCAN relaxation in a fixed cell, 5 runs (16 atoms, 392 k-points, spin-polarised): from 24 s (1 step) to 39 s (3 steps) on 16 vCPUs (AMD EPYC), summing to 2.6 min."]}}